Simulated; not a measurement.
{"formula": "GeO2", "space_group": "P3_121", "property": "Bader charges", "method": {"name": "r²SCAN, with Bader's analysis of the density", "program": "our DFT code", "known_error": "In our tests on over 100 crystals, our DFT code's and VASP's mean charges of an element differed by 0.01 e in the median, and by about 0.3 e at most, in perchlorates, where our DFT code's match a calculation with all the electrons."}, "notes": ["A Bader charge is not an oxidation state: in a salt it's usually smaller, and in an alloy it also counts how the atoms share the space.", "Our own script averages the atoms' charges, and gives any maximum of the density on a bond between two like atoms of a non-metal or metalloid to those atoms.", "The remaining notes are on the crystal's structure and ground state.", "A real form can lie above another if it is made at high pressure or temperature. DFT can also misrank two forms, as r²SCAN puts rutile above anatase, and hcp Co above bcc.", "The gap in r²SCAN is typically 20 to 30% too narrow, by our tests."], "values": {"mean_charges_e": {"Ge": 2.55, "O": -1.28}, "mean_basin_volumes_Å3": {"Ge": 7.7, "O": 16.6}}, "structure": {"cell": {"a": 4.988, "c": 5.675}, "sites": [["Ge", "3a", 0.451, 0, "1/3"], ["O", "6c", 0.093, 0.6968, 0.4232]], "relaxed_in": "r²SCAN", "starting_structure": "a measured one from the Crystallography Open Database"}, "ground_state": {"method": "r²SCAN", "program": "our DFT code", "energy_above_hull_meV_per_atom": 58, "magnetic_order": "none"}, "notes_on_the_results": {"notes": ["The remaining notes are on the crystal's structure and ground state.", "The crystal lies 58 meV per atom above another structure of this formula, one from the Materials Project in space group P4_2/mnm."]}, "run_times": {"this_property": ["Our DFT code, r²SCAN single point with Bader charges (9 atoms, 448 k-points): 20 s on 4 vCPUs (AMD EPYC)."]}}